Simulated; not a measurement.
{"formula": "La3NbO7", "space_group": "Pnma", "property": "dielectric response", "method": {"name": "r²SCAN perturbation theory, at 0 K", "program": "dft", "known_error": "In our tests against measurements, in r²SCAN, electronic permittivities under 5, in transition metals' compounds, were typically 10% off (4 crystals), and static ones from 20 to 40 were 16% off (20, mostly measured at room temperature)."}, "notes": ["The indices and the reflectance, at normal incidence, hold well below the gap and above the vibrations, and the polarisability is by Clausius and Mossotti's relation. A single permittivity is a mean over directions, and the single index and the reflectance follow from the mean electronic permittivity. The principal indices are listed lowest first, and the birefringence is their spread.", "Tensors have x along a and y in the plane of a and b, and a Born tensor is that of the atom at its site's listed position, with a row for each direction of the field. An element's sites are numbered in the structure's order.", "The listed frequencies are harmonic, at Γ and transverse, with each degenerate set given once. Stability away from Γ wasn't calculated.", "The remaining notes are on the crystal's structure and ground state.", "In a wide-gap oxide of Ti, V, Nb, Ta, Mo or W, the gap in r²SCAN is typically 0 to 15% below the measured edge of absorption, by our tests."], "caution": "Some of these results are doubtful; see the notes after them.", "structure": {"cell": {"a": 7.763, "b": 11.172, "c": 7.681}, "sites": [["La", "4c", 0.0077, 0.25, 0.2191], ["La", "8d", 0.2491, 0.524, 0.0488], ["Nb", "4c", 0.506, 0.25, 0.752], ["O", "4c", 0.246, 0.25, 0.6804], ["O", "8d", 0.0332, 0.1291, 0.9472], ["O", "8d", 0.0399, 0.6189, 0.4108], ["O", "8d", 0.2534, 0.1187, 0.2745]], "relaxed_in": "r²SCAN", "starting_structure": "a measured one from the Crystallography Open Database"}, "values": {"static_permittivity": 31.9, "electronic_permittivity": 4.58, "ionic_permittivity": 27.3, "refractive_index": 2.14, "principal_refractive_indices": [2.125, 2.132, 2.162], "birefringence": 0.037, "reflectance_below_the_gap": 0.132, "electronic_polarisability_Å3_per_formula_unit": 21.6, "static_permittivity_tensor": [[30.5, 0, 0], [0, 32.6, 0], [0, 0, 32.5]], "electronic_permittivity_tensor": [[4.54, 0, 0], [0, 4.67, 0], [0, 0, 4.52]], "born_charges_e": [{"site": "La1", "mean": 4.09, "tensor": [[4.55, 0, 0.28], [0, 3.75, 0], [0.09, 0, 3.97]]}, {"site": "La2", "mean": 4.29, "tensor": [[3.96, 0.06, -0.02], [-0.02, 4.75, -0.19], [0.06, -0.09, 4.16]]}, {"site": "Nb", "mean": 6.84, "tensor": [[7.15, 0, 0.96], [0, 6.69, 0], [-0.07, 0, 6.67]]}, {"site": "O1", "mean": -2.9, "tensor": [[-5.34, 0, 0.28], [0, -1.84, 0], [0.17, 0, -1.53]]}, {"site": "O2", "mean": -2.78, "tensor": [[-2.3, 0.28, -0.17], [0.14, -2.97, 0.9], [-0.15, 0.89, -3.09]]}, {"site": "O3", "mean": -2.71, "tensor": [[-2.32, 0.44, -0.22], [0.33, -3.21, 1.4], [-0.22, 1.45, -2.59]]}, {"site": "O4", "mean": -2.81, "tensor": [[-2.52, 0, -0.18], [-0.03, -2.87, 0.01], [-0.32, -0.11, -3.03]]}], "infrared_active_frequencies_cm-1": [79, 82, 83, 89, 93, 104, 123, 126, 132, 138, 139, 167, 178, 185, 187, 217, 221, 229, 244, 258, 261, 268, 273, 276, 302, 305, 312, 319, 331, 346, 348, 375, 385, 401, 405, 414, 420, 430, 470, 495, 499, 505, 520, 543, 570, 592, 714, 817], "permittivity_that_each_adds": [0.02, 0.03, 1.32, 0.02, 0.28, 0.75, 3.73, 0.69, 2.24, 0.2, 2.25, 0.01, 2.0, 0.01, 0.04, 4.25, 0.0, 0.05, 1.5, 0.54, 0.2, 2.43, 0.01, 0.39, 0.31, 0.1, 0.38, 0.02, 1.33, 0.69, 0.37, 0.01, 0.03, 0.01, 0.01, 0.07, 0.15, 0.14, 0.0, 0.01, 0.08, 0.01, 0.0, 0.31, 0.21, 0.04, 0.0, 0.0], "other_optical_frequencies_cm-1": [32, 74, 76, 77, 77, 83, 85, 89, 90, 92, 101, 108, 110, 112, 116, 122, 123, 132, 133, 133, 138, 139, 151, 151, 161, 170, 174, 183, 198, 214, 217, 220, 224, 225, 241, 243, 244, 250, 254, 268, 276, 278, 282, 282, 286, 295, 297, 312, 320, 324, 325, 332, 340, 341, 345, 354, 358, 361, 371, 381, 384, 391, 417, 419, 420, 423, 447, 459, 467, 476, 489, 491, 507, 555, 568, 574, 620, 621, 674, 707, 821], "highest_polar_longitudinal_frequency_cm-1": 819}, "ground_state": {"method": "r²SCAN", "program": "dft", "energy_above_hull_meV_per_atom": 0, "magnetic_order": "none"}, "notes_on_the_results": {"notes": ["The k-mesh may be coarse for the vibrations. It wasn't refined further, since a small error in their forces would change the static permittivity by under 4%.", "Of the 27.3 that the ions add to the mean permittivity, 4.25 comes from the vibration at 217 cm⁻¹ (kinetic energy 62% O, 22% Nb and 17% La), 3.73 from that at 123 cm⁻¹ (79% La and 20% O) and 2.43 from that at 268 cm⁻¹ (77% O and 19% La). The lowest vibration that adds 0.1 or more is at 83 cm⁻¹ (77% La and 16% O), and adds 1.32. The polar vibrations' mean frequency, weighted by what each adds and taken over inverse squares, is 157 cm⁻¹.", "The lowest optical vibration's kinetic energy is 62% O and 38% La, and the highest one's 99% O.", "The structure's symmetry forbids piezoelectricity."]}, "run_times": {"this_property": ["r²SCAN DFPT Γ-point phonons, permittivity and Born charges with their ground state (44 atoms, 18 k-points, 18-point k-mesh for the density and further k-points of its own for the field's response): 5.2 min on 16 vCPUs (AMD EPYC)."]}}